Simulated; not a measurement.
{"formula": "KV10S16", "space_group": "P2/c", "property": "relaxed structure and formation energy", "method": {"name": "r²SCAN", "program": "dft", "known_error": "On magnetic metals in our tests, it missed measured formation enthalpies by 0.08 eV per atom and volumes by 2% on average. Its competing phases and elements may have used any of our builds. Put on one zero, their energies agreed within 0.13 meV per atom in nine of ten, but about one magnetic run in fifty ended in another state."}, "notes": ["The hull is built from a list of measured and predicted phases of these elements, in the same method. Most of those were relaxed by a learned potential and then loosely by DFT, which in a few left the potential's cell as it was.", "In our tests the cohesive energies of 22 transition metals missed by 0.4 eV per atom on average, and a compound carries its elements' errors in proportion.", "The states at the Fermi level are averaged over about 0.1 eV.", "A label such as V1 counts that element's sites, in the structure's order.", "The formation energy is relative to bcc K, bcc V and orthorhombic S₈.", "Our list of phases has no other structure of this formula, so none was compared.", "Without a U, r²SCAN can turn an insulating sulfide or selenide with moments into a metal, as r²SCAN did GaV₄S₈ in our tests, though most such metals had no gap in HSE06 either.", "r²SCAN can give a metal moments that are too large, or that the real one lacks, and can choose the wrong order.", "r²SCAN's large moments on V made several metals' volumes over 5% too large in our tests."], "caution": "Some of these results are doubtful; see the notes after them.", "structure": {"cell": {"a": 8.574, "b": 6.951, "c": 17.563, "beta": 104.21}, "sites": [["K", "2e", 0, 0.1251, 0.25], ["V", "2f", 0.5, 0.3761, 0.25], ["V", "2f", 0.5, 0.8739, 0.25], ["V", "4g", 0.1469, 0.1251, 0.037], ["V", "4g", 0.147, 0.3751, 0.5379], ["V", "4g", 0.4844, 0.1251, 0.4012], ["V", "4g", 0.4837, 0.3751, 0.9008], ["S", "4g", 0.0105, 0.1249, 0.5879], ["S", "4g", 0.0099, 0.3748, 0.0874], ["S", "4g", 0.3212, 0.1251, 0.8359], ["S", "4g", 0.321, 0.3751, 0.3358], ["S", "4g", 0.3339, 0.125, 0.1757], ["S", "4g", 0.3338, 0.375, 0.6757], ["S", "4g", 0.3422, 0.1253, 0.511], ["S", "4g", 0.3421, 0.3753, 0.011]], "relaxed_in": "r²SCAN", "before_relaxation": {"source": "a measured one from the Crystallography Open Database", "space_group": "P2", "cell": {"a": 8.46, "b": 6.556, "c": 17.462, "beta": 103.86}, "sites": [["K", "1a", 0, 0, 0], ["K", "1b", 0, 0.252, 0.5], ["V", "1c", 0.5, 0.254, 0], ["V", "1c", 0.5, 0.731, 0], ["V", "1d", 0.5, 0.494, 0.5], ["V", "1d", 0.5, 0.97, 0.5], ["V", "2e", 0.1435, 0.488, 0.7906], ["V", "2e", 0.1438, 0.988, 0.7908], ["V", "2e", 0.1448, 0.737, 0.2906], ["V", "2e", 0.1457, 0.239, 0.2909], ["V", "2e", 0.4889, 0.238, 0.6487], ["V", "2e", 0.4903, 0.988, 0.1498], ["V", "2e", 0.4908, 0.486, 0.1496], ["V", "2e", 0.4909, 0.736, 0.649], ["S", "2e", 0.0027, 0.236, 0.1606], ["S", "2e", 0.0035, 0.737, 0.1607], ["S", "2e", 0.004, 0.985, 0.662], ["S", "2e", 0.0048, 0.488, 0.6615], ["S", "2e", 0.3137, 0.242, 0.0842], ["S", "2e", 0.3143, 0.492, 0.585], ["S", "2e", 0.3142, 0.738, 0.0844], ["S", "2e", 0.3155, 0.986, 0.5854], ["S", "2e", 0.3177, 0.489, 0.925], ["S", "2e", 0.3221, 0.738, 0.4259], ["S", "2e", 0.3238, 0.988, 0.9261], ["S", "2e", 0.3282, 0.238, 0.4274], ["S", "2e", 0.3409, 0.489, 0.2599], ["S", "2e", 0.3416, 0.239, 0.7597], ["S", "2e", 0.3425, 0.738, 0.7599], ["S", "2e", 0.3419, 0.988, 0.26]]}}, "values": {"formation_energy_eV_per_atom": -1.244, "energy_above_hull_meV_per_atom": 6, "cohesive_energy_eV_per_atom": 4.76, "band_gap_eV": 0.0, "states_at_fermi_level_per_eV_per_atom": 0.1, "unenhanced_sommerfeld_coefficient_mJ_per_K2_per_mol_of_atoms": 0.25, "density_g_per_cm3": 3.47, "volume_Å3_per_atom": 18.79, "magnetic_order": "antiferromagnetic", "kind_of_order_is_decided_in_this_method": false, "net_moment_μB_per_formula_unit": 0.0, "dimensions_of_bonding": 3, "is_polar": false, "nearest_neighbours_Å": {"V–S": 2.28, "K–S": 3.29}, "neighbours": {"K": "10 S (4 at 3.29, 4 at 3.36 and 2 at 3.42 Å)", "V1 and V2": "6 S at 2.40 to 2.42 Å and 4 V at 3.20 to 3.21 Å [VS₆ octahedron]", "V3, V4, V5 and V6": "6 S at 2.28 to 2.57 Å and 3 V at 3.07 to 3.21 Å [VS₆ octahedron, uneven bonds, angles 82 to 98°]", "S1, S2, S3 and S4": "3 V at 2.28 to 2.40 Å and 1 K at 3.29 to 3.36 Å", "S5": "4 V (1 at 2.30, 2 at 2.42 and 1 at 2.57 Å) and 1 K at 3.42 Å", "S6": "4 V (1 at 2.30, 2 at 2.41 and 1 at 2.55 Å)", "S7 and S8": "5 V at 2.52 to 2.55 Å"}, "lowest_mixture_of_other_formulas": [{"formula": "KV5S8", "space_group": "Cm", "share_of_atoms": 0.518, "formation_energy_eV_per_atom": -1.296, "structure_is_from": "our own calculations"}, {"formula": "V5S8", "space_group": "C2/m", "share_of_atoms": 0.481, "formation_energy_eV_per_atom": -1.2, "structure_is_from": "the Materials Project"}], "energy_above_that_mixture_meV_per_atom": 6}, "measured": ["Measured at an unlisted temperature, in space group P2: a = 8.460 Å, b = 6.556 Å, c = 17.462 Å and β = 103.86° (Bronsema et al., Materials Research Bulletin 19, 555, 1984; COD 1541673). The relaxed volume is 7.9% larger. The relaxed crystal is more symmetric than the measured one: its cell's shape differs by strains of up to 3.3%, and its atoms are displaced by up to 0.13 Å.", "Measured on KV10S16 (P2): volume 17.41 Å³/atom (diffraction)."], "notes_on_the_results": {"notes": ["DFT reaches this structure both by itself and after a learned potential has taken the relaxation's first steps. No distortion of lower symmetry was looked for, except any that an order of spins or orbitals brings, so the crystal may be unstable against one.", "Its volume ends 8% larger than in the measured structure from which it began, which is beyond the usual error.", "The crystal's relaxation began in space group P2 with 54 atoms in the primitive cell, and ended within 0.03 Å of the higher symmetry of space group P2/c.", "Through their 6 S, V1 and V2 each share edges with 6 V, and corners with 4 V (V–S–V 131 to 132°). Through their 6 S, V3 and V4 each share a face with 1 V, edges with 4 V, and corners with 6 V (V–S–V 127 to 132°). Through their 6 S, V5 and V6 each share a face with 1 V, edges with 6 V, and corners with 4 V (V–S–V 127 to 132°). That count leaves out K.", "The relaxed crystal is itself among the listed phases, one from the Materials Project, and the Materials Project or the COD lists a sample in its space group.", "The magnetic order is undecided, since the lowest states are too close to rank with confidence.", "Against the structure on which the magnetic orders were first compared, the lowest one's relaxation strains the crystal by up to 1.7% and shifts atoms by up to 0.07 Å.", "Any gap is under 0.05 eV, as the valence and conduction bands touch or nearly do."]}, "run_times": {"relaxation_and_ground_state": ["The learned potential PET-OMat, first guess at the structure, which DFT may not use (54 atoms): 13 s on 4 vCPUs (AMD EPYC).", "r²SCAN single point, 80 runs: from 27 s (54 atoms, 36 k-points, light settings) to 5.5 min (54 atoms, 96 k-points, spin-polarised) on 16 vCPUs (AMD EPYC), summing to 2.3 h.", "r²SCAN relaxation, 16 runs: from 94 s (54 atoms, 18 k-points, spin-polarised, 6 steps) to 19 min (108 atoms, 30 k-points, spin-polarised, 16 steps) on 16 vCPUs, summing to 89 min.", "r²SCAN single point with band energies (108 atoms, 48 k-points, bands at 61 k-points, spin-polarised): 7.6 min on 16 vCPUs (AMD EPYC).", "Together these used 62 vCPU-hours."]}}